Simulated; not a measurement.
{"material": "amorphous Al₅₃Ti₄₇ oxide", "family": "amorphous high-κ oxides", "design": {"base": "Al", "second": "Ti", "second_percent": 47, "third": null, "third_percent": 0, "fourth": null, "fourth_percent": 0, "nitrogen": 0}, "nominal_atomic_percent": {"Al": 19.38, "O": 63.44, "Ti": 17.18}, "method": "One cell of this glass, which learned potentials quenched from the melt and DFT then relaxed. One cell's values scatter about the glass's. Springs kept the hot anions from pairing. So fast a quench leaves more disorder than a real glass has, and the composition may really crystallise or unmix. VASP then calculated the cells in r²SCAN+rVV10 at one k-point, without spin. A cell counts as relaxed if no force is over 0.15 eV/Å. A learned potential proposes how the ions follow a strain or a field, and directions in which it slides are pinned. That can leave one cell's modulus a fifth too high. The moduli are Voigt's averages, an upper bound. Neighbours are counted within 1.32 times the cation's usual distance to its three nearest anions, and their means are over the cations. The mean bond length averages each kind of bond's median. The formation energy is from the elements' crystals and molecules, whose runs had their own cutoff and k-meshes, with no correction. The electrons' responses are plain r²SCAN's. The spectrum is of independent electrons on a finer mesh, with the empty bands raised by HSE06's shift. Tauc's line is fitted where α is 30,000 to 200,000 per cm, and no gap is given where it ends well below the cells' lowest transitions. The index is at 633 nm, from ε∞ in a finite field, with that spectrum's dispersion.", "check_against_measurements": {"summary": "Against measurements on dense films and bulk glasses of oxides and oxynitrides, this method's mean error, and its root-mean-square error in a change, were: density 1% low and 5% (45 cases); Young's modulus 18% low and 21% (29 cases); index 1% high and 3% (34 cases); dielectric constant κ 3% low and 37% (76 cases); Tauc gap 13% low and 23% (31 cases, and 1 with no value). Over amorphous materials of all sorts, they were 1% high and 2% for 50 bond lengths, and 1% high and 13% for 53 coordination numbers. No formation energy or thermal conductivity was compared.", "properties": {"density": {"bar": "met", "least_change_taken_as_resolved": "12%"}, "Young's modulus": {"bar": "missed, with an error in a change of 21% (23% among films), against a bar of 11% and 64% for predicting no change", "least_change_taken_as_resolved": "26%"}, "refractive index": {"bar": "missed, with an error in a change of 4.1% among films, against a bar of 3.5% and 19% for predicting no change", "least_change_taken_as_resolved": "7%"}, "dielectric constant κ": {"bar": "missed, with an error in a change of 37% (45% among films), against a bar of 15% and 90% for predicting no change", "least_change_taken_as_resolved": "57%"}, "Tauc gap": {"bar": "missed, with an error in a change of 23%, against a bar of 9% and 39% for predicting no change", "least_change_taken_as_resolved": "26%"}, "mean bond length": {"bar": "missed, with an error in a change of 2.7% among films, against a bar of 2% and 22% for predicting no change", "least_change_taken_as_resolved": "4%"}, "mean coordination number": {"bar": "missed, with an error in a change of 13% (15% among films), against a bar of 10% and 69% for predicting no change", "least_change_taken_as_resolved": "17%"}}}, "atoms_in_the_cell": {"Al": 18, "O": 61, "Ti": 17}, "density_g_per_cm3": 3.463, "youngs_modulus_gpa": 134.778, "mean_coordination": 4.971, "mean_bond_length_angstrom": 1.872, "formation_energy_ev_per_atom": -3.252, "bulk_modulus_gpa": 110.234, "shear_modulus_gpa": 51.989, "failures": [], "structure_from_the_learned_potential": {"cubic_cell_side_angstrom": 10.311, "positions_angstrom": {"Al": [[3.924, 7.497, 3.473], [9.169, 10.213, 4.463], [7.775, 5.509, 2.524], [4.316, 3.601, 10.192], [2.829, 6.479, 0.349], [2.669, 4.97, 3.143], [9.68, 2.636, 6.234], [10.21, 5.345, 4.63], [2.785, 9.052, 8.371], [6.236, 9.844, 2.989], [0.386, 6.743, 2.251], [10.211, 10.038, 7.45], [9.393, 3.861, 8.838], [7.076, 5.062, 9.491], [2.321, 1.558, 6.672], [9.034, 2.82, 3.448], [5.977, 7.946, 7.742], [9.924, 0.562, 1.451]], "O": [[7.149, 5.926, 0.895], [5.066, 3.392, 3.957], [1.843, 5.813, 1.732], [5.539, 3.977, 8.839], [7.561, 7.624, 6.731], [6.377, 0.774, 1.672], [1.094, 9.674, 1.018], [8.663, 1.684, 2.03], [5.162, 0.638, 4.045], [0.734, 7.922, 3.498], [9.758, 8.262, 8.31], [8.471, 0.146, 7.64], [4.228, 5.773, 3.354], [10.011, 9.342, 5.778], [9.999, 7.284, 0.762], [4.466, 6.918, 0.763], [5.649, 1.72, 6.868], [0.543, 4.169, 9.882], [6.648, 8.687, 1.526], [7.648, 3.77, 2.704], [8.969, 9.878, 0.289], [5.353, 8.433, 3.757], [5.814, 9.333, 6.415], [10.302, 0.063, 3.115], [8.588, 5.433, 8.445], [0.316, 3.765, 7.457], [0.585, 1.338, 6.689], [10.047, 6.586, 5.885], [8.875, 1.587, 4.864], [8.458, 2.763, 7.623], [6.257, 6.528, 8.893], [2.164, 9.738, 4.656], [8.063, 3.658, 10.13], [1.559, 5.179, 4.387], [3.123, 4.886, 9.904], [9.416, 3.86, 4.96], [3.587, 9.928, 9.756], [7.639, 9.351, 4.098], [2.981, 0.749, 2.216], [4.172, 7.862, 7.934], [2.172, 5.717, 7.572], [2.964, 8.293, 2.296], [5.53, 3.353, 1.091], [6.402, 8.918, 9.282], [1.915, 8.153, 6.996], [9.409, 5.888, 3.078], [5.365, 6.85, 5.898], [6.404, 4.178, 6.152], [3.322, 0.138, 7.069], [0.166, 3.438, 2.475], [3.042, 2.384, 10.258], [0.706, 1.698, 0.605], [4.049, 4.843, 6.078], [2.849, 3.37, 2.448], [2.988, 7.354, 4.968], [2.003, 7.688, 9.679], [6.912, 6.182, 3.965], [1.186, 10.036, 8.731], [6.94, 1.402, 9.653], [3.029, 2.931, 7.604], [3.149, 1.883, 5.116]], "Ti": [[6.654, 7.787, 4.961], [1.236, 8.287, 5.299], [7.158, 2.599, 1.178], [4.773, 0.346, 5.906], [1.878, 4.215, 8.387], [1.84, 9.589, 2.866], [2.504, 0.658, 0.317], [9.073, 6.884, 7.365], [7.161, 10.035, 0.231], [1.284, 3.333, 1.148], [3.881, 2.06, 3.497], [6.058, 7.39, 0.304], [5.014, 3.59, 7.098], [7.308, 1.396, 7.88], [0.354, 8.51, 9.995], [3.404, 6.742, 6.634], [5.464, 4.976, 4.737]]}}, "structure_relaxed_by_dft": {"cubic_cell_side_angstrom": 10.295, "positions_angstrom": {"Al": [[3.927, 7.493, 3.466], [9.159, 10.195, 4.462], [7.767, 5.493, 2.527], [4.304, 3.59, 10.171], [2.836, 6.473, 0.335], [2.674, 4.966, 3.135], [9.652, 2.627, 6.237], [10.208, 5.318, 4.625], [2.785, 9.039, 8.351], [6.221, 9.824, 2.984], [0.379, 6.731, 2.231], [10.201, 10.019, 7.437], [9.385, 3.856, 8.844], [7.071, 5.046, 9.48], [2.317, 1.565, 6.63], [8.995, 2.801, 3.462], [5.966, 7.914, 7.729], [9.896, 0.559, 1.45]], "O": [[7.142, 5.904, 0.899], [5.051, 3.389, 3.973], [1.854, 5.823, 1.73], [5.542, 3.95, 8.831], [7.563, 7.6, 6.732], [6.332, 0.76, 1.659], [1.086, 9.66, 1.026], [8.624, 1.667, 2.035], [5.15, 0.639, 4.038], [0.734, 7.912, 3.469], [9.753, 8.255, 8.292], [8.468, 0.146, 7.642], [4.23, 5.771, 3.354], [9.991, 9.319, 5.77], [9.965, 7.257, 0.744], [4.465, 6.919, 0.783], [5.64, 1.726, 6.846], [0.552, 4.175, 9.883], [6.655, 8.665, 1.536], [7.62, 3.758, 2.717], [8.967, 9.849, 0.281], [5.351, 8.425, 3.776], [5.825, 9.322, 6.422], [10.283, 0.076, 3.115], [8.585, 5.43, 8.441], [0.314, 3.754, 7.458], [0.579, 1.332, 6.677], [10.045, 6.578, 5.857], [8.838, 1.576, 4.875], [8.435, 2.76, 7.627], [6.235, 6.501, 8.884], [2.134, 9.735, 4.659], [8.057, 3.649, 10.129], [1.573, 5.135, 4.394], [3.149, 4.898, 9.863], [9.392, 3.851, 4.965], [3.593, 9.933, 9.729], [7.63, 9.338, 4.092], [2.949, 0.776, 2.197], [4.162, 7.853, 7.927], [2.155, 5.711, 7.552], [2.987, 8.319, 2.299], [5.498, 3.34, 1.101], [6.409, 8.885, 9.269], [1.908, 8.152, 6.982], [9.407, 5.862, 3.075], [5.362, 6.859, 5.908], [6.422, 4.202, 6.16], [3.318, 0.142, 7.038], [0.15, 3.406, 2.491], [3.003, 2.398, 10.217], [0.666, 1.696, 0.577], [4.051, 4.846, 6.066], [2.848, 3.377, 2.422], [2.98, 7.345, 4.954], [2.004, 7.692, 9.67], [6.914, 6.186, 3.96], [1.193, 10.034, 8.733], [6.943, 1.393, 9.651], [3.027, 2.935, 7.564], [3.113, 1.895, 5.066]], "Ti": [[6.671, 7.784, 4.966], [1.225, 8.255, 5.281], [7.132, 2.583, 1.183], [4.78, 0.34, 5.891], [1.885, 4.203, 8.373], [1.846, 9.595, 2.863], [2.472, 0.66, 0.273], [9.082, 6.866, 7.35], [7.158, 10.003, 0.232], [1.262, 3.313, 1.159], [3.87, 2.057, 3.461], [6.061, 7.364, 0.312], [5.022, 3.594, 7.078], [7.29, 1.388, 7.871], [0.34, 8.5, 9.982], [3.402, 6.73, 6.62], [5.466, 4.974, 4.727]]}}, "run_times": ["melt and quench on the learned potential PET-MAD-S 1.6 (with VASP's single points, to correct its pressure), 6 runs (96 to 104 atoms): 3,215 to 8,626 s each on 4 vCPUs (AMD EPYC, Intel Xeon).", "r²SCAN+rVV10 relaxation in VASP, 6 runs (96 to 104 atoms): 420 to 1,462 s each on 16 vCPUs (AMD EPYC, Intel Xeon).", "r²SCAN response to a field in VASP, 4 runs (101 to 104 atoms): 1,082 to 2,287 s each on 16 vCPUs (AMD EPYC).", "r²SCAN+rVV10 force constants in VASP, 4 runs (101 to 104 atoms): 556 to 1,170 s each on 16 vCPUs (AMD EPYC).", "r²SCAN+rVV10 elastic constants in VASP, 6 runs (96 to 104 atoms): 766 to 1,223 s each on 16 vCPUs (AMD EPYC, Intel Xeon).", "HSE06 levels in VASP, 4 runs (101 to 104 atoms): 155 to 272 s each on 16 vCPUs (AMD EPYC, Intel Xeon).", "r²SCAN optical spectrum in VASP, 4 runs (101 to 104 atoms): 462 to 863 s each on 16 vCPUs (AMD EPYC, Intel Xeon)."]}